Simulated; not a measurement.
{"formula": "Ba3Sb4", "space_group": "Fdd2", "property": "orbital make-up of the electronic states", "method": {"name": "r²SCAN+rVV10, with Löwdin's projections of the states", "program": "our DFT code", "known_error": "In our tests on 61 crystals, our DFT code and VASP agreed within 0.05 eV on a centre and 1 point on a share nine times in ten, but another choice of orbitals often changes a share by 10 to 60% of itself, and typically moves a centre by 0.1 eV, or by 0.3 for an early metal's d and 0.7 for a metal's p."}, "notes": ["Our DFT code projects the states on free atoms' orbitals, made orthogonal by Löwdin's method, and our own script averages over energy, so counts and shares are approximate.", "A shell's centre is the mean energy of the middle 80% of its filled states, over all its element's atoms, and its marks are the means around their 10% and 90% points. Its count includes its share of the bonds, so a formally empty shell has one too.", "Energies are from the valence-band top, and states are counted down to −17 eV. A shell may have gaps between its marks, so its centre is a mean and needn't be a level. Weight in a distant band can pull a mark far out, and the centre too.", "The shares of the highest filled and the lowest empty state are means over any states that are degenerate with them. Those within 0.3 eV can differ, since a flatter band nearby can outweigh that state.", "The rest of the states lies in shells that aren't named, such as most elements' outer s, or in no orbital, as between the atoms. Most metals' empty p shells aren't projected on, so their neighbours' counts and shares take in part of that weight.", "The empty d shell of Ba is projected on for the shares, and not for the counts.", "The d shell of Ba is wide enough to take in part of the neighbours' states, so its weight in the filled states can be too high.", "These states are calculated without spin–orbit coupling, which would split Ba 5p and Sb 5p.", "The remaining notes are on the crystal's structure and ground state.", "Without spin–orbit coupling, a narrow gap in r²SCAN+rVV10 of a compound of Sb, Te, Hg or Tl can be too wide as well as too narrow."], "structure": {"cell": {"a": 16.561, "b": 20.052, "c": 6.666}, "sites": [["Ba", "8a", 0, 0, 0], ["Ba", "16b", 0.0033, 0.1664, 0.47], ["Sb", "16b", 0.0837, 0.3311, 0.4737], ["Sb", "16b", 0.0881, 0.496, 0.0035]], "relaxed_in": "r²SCAN+rVV10", "starting_structure": "a calculated one, made by putting other elements into a structure from the Materials Project or the Crystallography Open Database and relaxing it with the learned potential PET-OMat"}, "values": {"filled_shells": {"Ba 5p": {"electrons_per_atom": 6.0, "centre_eV": -13.38, "lower_mark_eV": -13.6, "upper_mark_eV": -13.1}, "Sb 5s": {"electrons_per_atom": 1.8, "centre_eV": -8.46, "lower_mark_eV": -10.4, "upper_mark_eV": -5.9}, "Sb 5p": {"electrons_per_atom": 4.2, "centre_eV": -1.64, "lower_mark_eV": -4.6, "upper_mark_eV": -0.4}}, "shares_within_0.3_eV_of_the_valence_band_top_percent": {"Sb 5p": 74, "Ba 5d": 20, "Sb 5s": 2, "the rest": 4}, "shares_within_0.3_eV_of_the_conduction_band_bottom_percent": {"Ba 5d": 51, "Sb 5p": 39, "Sb 5s": 5, "the rest": 5}, "shares_of_the_highest_filled_state_percent": {"Sb 5p": 77, "Ba 5d": 19, "Sb 5s": 2, "the rest": 3}, "shares_of_the_lowest_empty_state_percent": {"Ba 5d": 54, "Sb 5p": 37, "Sb 5s": 5, "the rest": 4}}, "ground_state": {"method": "r²SCAN+rVV10", "program": "our DFT code", "energy_above_hull_meV_per_atom": 0, "magnetic_order": "none"}, "notes_on_the_results": {"notes": ["The highest energy at which Ba 5p holds most of the states is −13.19 eV, and the next band begins 2.60 eV above that."]}, "run_times": {"this_property": ["Our DFT code, r²SCAN+rVV10 single point with density of states, 2 runs (14 atoms, 5×5×5 k-mesh, 10×10×10 k-mesh for the density of states): 3.1 to 3.2 min each on 16 vCPUs (AMD EPYC).", "Of these, the runs added for the analysis of the shells (methods run: r²SCAN+rVV10) used 51 vCPU-minutes.", "Of these, the runs added for the analysis of the band edges (methods run: r²SCAN+rVV10) used 50 vCPU-minutes.", "A calculation may also rest on runs that weren't added for it."]}}